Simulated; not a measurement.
{"formula": "La6MgCo2", "space_group": "C2/m", "property": "orbital make-up of the electronic states", "method": {"name": "r²SCAN, with Löwdin's projections of the states", "program": "our DFT code", "known_error": "In our tests on 61 crystals, our DFT code and VASP agreed within 0.05 eV on a centre and 1 point on a share nine times in ten, but another choice of orbitals often changes a share by 10 to 60% of itself, and typically moves a centre by 0.1 eV, or by 0.3 for an early metal's d and 0.7 for a metal's p."}, "notes": ["Our DFT code projects the states on free atoms' orbitals, made orthogonal by Löwdin's method, and our own script averages over energy, so counts and shares are approximate.", "A shell's centre is the mean energy of the middle 80% of its filled states, over all its element's atoms, and its marks are the means around their 10% and 90% points. Its count includes its share of the bonds, so a formally empty shell has one too.", "Energies are from the Fermi level, and states are counted down to −12 eV, or −17 for La 5d. A shell may have gaps between its marks, so its centre is a mean and needn't be a level. Weight in a distant band can pull a mark far out, and the centre too.", "Densities of states are of both spins, and are converged to about 5%, except beside narrow peaks and in dips. Those at the Fermi level are averaged over about 0.1 eV, so beside a steep edge they take in its tail.", "The rest of the states lies in shells that aren't named, such as most elements' outer s, or in no orbital, as between the atoms. Most metals' empty p shells aren't projected on, so their neighbours' counts and shares take in part of that weight.", "The d shell of La is wide enough to take in part of the neighbours' states, so its weight in the filled states and at the Fermi level can be too high.", "The f shell of La is empty in the free atom, so its count is mixed in from other states, and its weight in the filled states and at the Fermi level depends much on the projection.", "The remaining notes are on the crystal's structure and ground state.", "r²SCAN puts the magnetic metals Cr, Fe and Co too low in energy beside many of their compounds, so one that has been made can seem unstable, most of all where that element is among its competing phases."], "structure": {"cell": {"a": 11.326, "b": 5.029, "c": 9.237, "beta": 96.71}, "sites": [["La", "4i", 0.0919, 0, 0.37], ["La", "4i", 0.2947, 0, 0.8694], ["La", "4i", 0.3923, 0, 0.3283], ["Mg", "2a", 0, 0, 0], ["Co", "4i", 0.2556, 0, 0.618]], "relaxed_in": "r²SCAN", "starting_structure": "a calculated one from the Alexandria database"}, "values": {"filled_shells": {"La 5d": {"electrons_per_atom": 2.5, "centre_eV": -1.38, "lower_mark_eV": -2.7, "upper_mark_eV": -0.3}, "La 4f": {"electrons_per_atom": 0.2, "centre_eV": -1.2, "lower_mark_eV": -2.3, "upper_mark_eV": -0.2}, "Co 3d": {"electrons_per_atom": 7.9, "centre_eV": -1.71, "lower_mark_eV": -2.3, "upper_mark_eV": -0.8}}, "states_at_the_fermi_level_per_eV_per_atom": 0.83, "mean_states_per_eV_per_atom_in_ranges_from_the_fermi_level": {"−1.5 to 0 eV": 1.22, "−0.3 to 0 eV": 1.02, "0 to 0.3 eV": 0.78, "0 to 1.5 eV": 1.09}, "shares_at_the_fermi_level_percent": {"La 5d": 60, "Co 3d": 13, "La 4f": 7, "the rest": 21}, "states_at_the_fermi_level_per_eV_per_atom_of_its_element": {"La 5d": 0.74, "La 4f": 0.085, "Co 3d": 0.49}}, "ground_state": {"method": "r²SCAN", "program": "our DFT code", "energy_above_hull_meV_per_atom": 66, "magnetic_order": "none"}, "notes_on_the_results": {"notes": ["Within 1.5 eV of the Fermi level the density of states, per eV and atom and averaged over about 0.1 eV, is highest (2.29) at the lower end of that range. Within 1.5 eV of the Fermi level it is lowest (0.78) at +0.10 eV.", "The remaining notes are on the crystal's structure and ground state.", "Another structure of this formula, one from Alexandria in space group Immm, lies 34 meV per atom below the crystal."]}, "run_times": {"this_property": ["Our DFT code, r²SCAN single point with density of states (9 atoms, 256 k-points, 1,372-point k-mesh for the density of states): 80 s on 16 vCPUs (Intel Xeon)."]}}